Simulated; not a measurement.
{"formula": "Ba3MgNb2O9", "space_group": "P-3m1", "property": "relaxed structure and ground state", "method": {"name": "revPBE", "program": "dft", "in_general": "The crystal is relaxed with density functional theory in a plane-wave PAW code, using revPBE, a GGA functional, with spin. DFT starts from a learned potential's guess (PET-MAD or PET-OMat) where that lies near the starting structure, and from the starting structure too where the guess goes far. A few collinear magnetic orders are tried wherever a moment survives, and the relaxation keeps the starting symmetry unless such an order lowers it. All this is at 0 K, for perfectly ordered crystals, without zero-point energy, spin–orbit coupling, a Hubbard U or long-range dispersion forces."}, "structure": {"cell": {"a": 5.867, "c": 7.199}, "sites": [["Ba", "1a", 0, 0, 0], ["Ba", "2d", "1/3", "2/3", 0.3302], ["Mg", "1b", 0, 0, 0.5], ["Nb", "2d", "1/3", "2/3", 0.8208], ["O", "3e", 0.5, 0, 0], ["O", "6i", 0.1726, 0.8274, 0.6755]], "relaxed_in": "revPBE", "starting_structure": "a measured one from the Crystallography Open Database", "before_relaxation": {"space_group": "P-3m1", "cell": {"a": 5.775, "c": 7.088}, "sites": [["Ba", "1a", 0, 0, 0], ["Ba", "2d", "1/3", "2/3", 0.3319], ["Mg", "1b", 0, 0, 0.5], ["Nb", "2d", "1/3", "2/3", 0.8208], ["O", "3e", 0.5, 0, 0], ["O", "6i", 0.1706, 0.8294, 0.6743]]}}, "values": {"volume_Å3_per_atom": 14.31, "density_g_per_cm3": 5.93, "formation_energy_eV_per_atom": -2.758, "band_gap_eV": 2.84, "least_direct_gap_eV": 3.0, "magnetic_order": "none"}, "measured": ["Measured at an unlisted temperature: a = 5.775 Å and c = 7.088 Å (Lufaso, Chemistry of Materials, 2004; COD 4000398). The relaxed volume is 4.8% larger. In the measured cell, the relaxed fractional coordinates put every atom within 0.03 Å of its measured place."], "notes_on_the_results": {"notes": ["Relaxed Ba₃MgNb₂O₉: space group P-3m1, 15 atoms in the primitive cell, 14.31 Å³ per atom, 5.93 g/cm³", "Neighbours: Ba1 has 12 O (6 at 2.92 and 6 at 2.93 Å) [BaO₁₂ cuboctahedron]. Ba2 has 12 O (3 at 2.92, 6 at 2.93 and 3 at 2.97 Å) [BaO₁₂ cuboctahedron]. Mg has 6 O at 2.16 Å [MgO₆ octahedron]. Nb has 6 O (3 at 1.94 and 3 at 2.13 Å) [NbO₆ octahedron, angles 87 to 94°]. O1 has 2 Nb at 2.13 Å (180° apart) and 4 Ba (2 at 2.92 and 2 at 2.93 Å). O2 has 1 Nb at 1.94 Å, 1 Mg at 2.16 Å and 4 Ba (1 at 2.92, 2 at 2.93 and 1 at 2.97 Å). The shortest Ba–Nb distance is 3.53 Å and Ba–Mg 3.60 Å.", "Formation energy: −2.758 eV per atom, from bcc Ba (space group Im-3m), hcp Mg (space group P6_3/mmc), bcc Nb (space group Im-3m) and O₂ molecules.", "Magnetism: no moments survive from a start with parallel spins.", "Band gap (revPBE): 2.84 eV, indirect, from A to Γ. The least direct gap is 3.00 eV, at Γ."]}, "run_times": {"this_calculation": ["revPBE single point, 2 runs (15 atoms): 10 s (4×4×4 k-mesh, spin-polarised) and 13 s (243 k-points) on 4 vCPUs (Intel Xeon).", "revPBE relaxation (15 atoms, 4×4×4 k-mesh, 6 steps): 14 s on 4 vCPUs (Intel Xeon).", "revPBE single point with band energies, 3 runs (15 atoms, 4×4×4 k-mesh): from 8 s (bands at 7 k-points) to 13 s (bands at 39 k-points) on 4 vCPUs (Intel Xeon), summing to 29 s.", "Together these used 4.4 vCPU-minutes."]}}